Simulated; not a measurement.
{"formula": "BaSrAg2In2", "space_group": "P-3m1", "property": "orbital make-up of the electronic states", "method": {"name": "r²SCAN, with Löwdin's projections of the states", "program": "our DFT code", "known_error": "In our tests on 61 crystals, our DFT code and VASP agreed within 0.05 eV on a centre and 1 point on a share nine times in ten, but another choice of orbitals often changes a share by 10 to 60% of itself, and typically moves a centre by 0.1 eV, or by 0.3 for an early metal's d and 0.7 for a metal's p."}, "notes": ["Our DFT code projects the states on free atoms' orbitals, made orthogonal by Löwdin's method, and our own script averages over energy, so counts and shares are approximate.", "A shell's centre is the mean energy of the middle 80% of its filled states, over all its element's atoms, and its marks are the means around their 10% and 90% points. Its count includes its share of the bonds, so a formally empty shell has one too.", "Energies are from the Fermi level, and states are counted down to −12 eV, or −17 for Ba 5p, In 5s and In 5p. A shell may have gaps between its marks, so its centre is a mean and needn't be a level. Weight in a distant band can pull a mark far out, and the centre too.", "Densities of states are of both spins, and are converged to about 5%, except beside narrow peaks and in dips. Those at the Fermi level are averaged over about 0.1 eV, so beside a steep edge they take in its tail.", "The rest of the states lies in shells that aren't named, such as most elements' outer s, or in no orbital, as between the atoms. Most metals' empty p shells aren't projected on, so their neighbours' counts and shares take in part of that weight.", "The empty d shells of Ba and Sr are projected on for the shares, and not for the counts.", "The d shells of Ba and Sr are wide enough to take in part of the neighbours' states, so their weight at the Fermi level can be too high.", "These states are calculated without spin–orbit coupling, which would split Ba 5p and In 5p."], "caution": "The crystal's structure or ground state is in some doubt; see the notes after the results.", "values": {"filled_shells": {"Ba 5p": {"electrons_per_atom": 6.0, "centre_eV": -13.96, "lower_mark_eV": -14.1, "upper_mark_eV": -13.9}, "Ag 4d": {"electrons_per_atom": 9.8, "centre_eV": -4.74, "lower_mark_eV": -5.2, "upper_mark_eV": -4.3}, "In 5s": {"electrons_per_atom": 1.6, "centre_eV": -5.33, "lower_mark_eV": -6.5, "upper_mark_eV": -2.0}, "In 5p": {"electrons_per_atom": 2.8, "centre_eV": -1.34, "lower_mark_eV": -4.2, "upper_mark_eV": -0.1}}, "states_at_the_fermi_level_per_eV_per_atom": 0.66, "mean_states_per_eV_per_atom_in_ranges_from_the_fermi_level": {"−1.5 to 0 eV": 0.53, "−0.3 to 0 eV": 0.88, "0 to 0.3 eV": 0.53, "0 to 1.5 eV": 0.5}, "shares_at_the_fermi_level_percent": {"In 5p": 61, "Sr 4d": 13, "Ba 5d": 13, "Ag 4d": 3, "In 5s": 1, "the rest": 8}, "states_at_the_fermi_level_per_eV_per_atom_of_its_element": {"Ba 5d": 0.52, "Sr 4d": 0.52, "Ag 4d": 0.058, "In 5s": 0.029, "In 5p": 1.21}}, "structure": {"cell": {"a": 4.913, "c": 8.786}, "sites": [["Ba", "1a", 0, 0, 0], ["Sr", "1b", 0, 0, 0.5], ["Ag", "2d", "1/3", "2/3", 0.2789], ["In", "2d", "1/3", "2/3", 0.7269]], "relaxed_in": "r²SCAN", "starting_structure": "a calculated one from the Alexandria database"}, "ground_state": {"method": "r²SCAN", "program": "our DFT code", "energy_above_hull_meV_per_atom": 79, "magnetic_order": "antiferromagnetic"}, "notes_on_the_results": {"notes": ["Within 1.5 eV of the Fermi level the density of states, per eV and atom and averaged over about 0.1 eV, is highest (0.98) at −0.10 eV. It stays above half of that from −0.72 to +0.83 eV. Within 1.5 eV of the Fermi level it is lowest (0.21) at +1.10 eV.", "The remaining notes are on the crystal's structure and ground state.", "Only some starts reach its moments, and DFT often gives such a metal moments that the real one lacks, so this one's may not be real."]}, "run_times": {"this_property": ["Our DFT code, r²SCAN single point with density of states, 2 runs (12 atoms, 192 k-points, 1,024-point k-mesh for the density of states, spin-polarised): 86 to 88 s each on 16 vCPUs (AMD EPYC).", "Of these, the runs added for the analysis of the shells (methods run: r²SCAN) used 23 vCPU-minutes.", "Of these, the runs added for the analysis of the Fermi level (methods run: r²SCAN) used 23 vCPU-minutes.", "A calculation may also rest on runs that weren't added for it."]}}